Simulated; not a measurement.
{"material": "amorphous SiO₂/largely crystalline HfO₂ with an oxide layer of 75% Yb and 25% Mg", "family": "dipole layers between amorphous silica and largely crystalline hafnia", "design": {"dopant": "Mg", "codopant": "Yb", "share": 75}, "added_cations_1e14_per_cm2": {"Mg": 1.81, "Yb": 5.44}, "method": "Learned potentials made this structure. NEP89 quenched the two films, and PET-MAD relaxed them, and then, with every mass set to 25 u, melted the middle of the stack at 5000 K, held it at 3200 K for 4.5 ps, cooled it to 1400 K in 9 ps and then to 100 K, and relaxed it. r²SCAN in VASP at 420 eV (PAW, Γ point, dipole correction) then relaxed it for up to 12 steps, towards 0.12 eV/Å. Atoms tagged 0 stayed where the potentials put them, and those tagged 2 moved as one body. A threshold shift is the vacuum step of a blank, which is the same stack with a layer of HfO₂, less this stack's. The learned potential is poor for open 4f shells, so it melted Lu in place of Yb, and only the DFT relaxation tells the two apart. There Yb is trivalent, with its 4f electrons held in the core, so their levels are left out of the gap. Our DFT code has no PAW file of Eu, Gd or Yb with 4f in the core, so VASP calculated these cells. The undoped ones are our DFT code's.", "check_against_measurements": "This method missed its check: for six elements, differences between mean shifts were 0.32 V off, where 0.25 was allowed and predicting no change gives 0.44. That supports a large change's direction, and not its size. The other quantities are unchecked. No measured shift was compared for Yb.", "limits": "There is no silicon channel, gate metal or fixed charge, and the layer was put at the interface by hand. The potentials have no explicit long-range electrostatics. PET-MAD's energies favour large dipoles more than r²SCAN's do, so it probably exaggerates differences between layers. The slab's free faces can set its gap. The melt's height is fixed by an assumed volume for each oxide, which the added thickness mostly repeats.", "note": "This is one small glass. Its step scatters from glass to glass by 0.6 to 1.2 V, depending on the layer, so only the mean of many is a prediction. A state's shares are of its weight inside VASP's PAW spheres, and another division would give other shares.", "zero_of_the_shifts": "The blank only adds HfO₂ to HfO₂, which should shift nothing, yet its vacuum step lies 0.26 ± 0.05 V from that of the stack with no layer, for an unknown cause. So the zero of these shifts is unsure by about that much, and those from the blank were mostly more negative than the measured ones.", "threshold_shift_of_all_cells_V": {"mean": -0.277, "standard_error": 0.067, "cells": 126, "mean_from_the_stack_with_no_layer": -0.003}, "r2SCAN": {"vacuum_step_hafnia_less_silica_eV": -0.366, "slab_gap_eV": 3.811, "highest_filled_state_shares": {"O": 0.94, "Si": 0.0, "Hf": 0.06, "Mg": 0.0, "Yb": 0.0}, "lowest_empty_state_shares": {"O": 0.24, "Si": 0.0, "Hf": 0.5, "Mg": 0.0, "Yb": 0.25}, "threshold_shift_V": -1.256, "largest_force_left_eV_per_angstrom": 0.213, "dopants": {"Mg": {"effective_coordination_number": 4.59, "oxygen_bond_angstrom": 2.058, "share_of_its_oxygens_on_Si": 0.67, "share_of_its_oxygens_on_Hf": 0.44}, "Yb": {"effective_coordination_number": 4.91, "oxygen_bond_angstrom": 2.165, "share_of_its_oxygens_on_Si": 0.46, "share_of_its_oxygens_on_Hf": 0.65}}, "Si_O_Si_bridges": 43, "oxygens_on_one_Si": 11, "O_O_bonds": 0}, "structure_from_the_learned_potentials": {"cell_angstrom": [10.5, 10.5, 29.0], "elements": "O Si O Si O O O Si Si Si Si O O O O O O O Si O O O O O O O O Si Si O O O Si Si Si Si O O O O O Si O Si Si O O Si O O O Si Si Si O O Si O O O O O O O O O O Si Si O O Si O O O O Hf O Hf O Hf O O O O O O O Hf O O O O Hf O Hf Hf Hf Hf Hf O O O O O O O O Hf Hf O O O O O O O O Hf Hf O O Hf O Hf O O Hf O Hf O Hf O O Hf O Hf O Hf Hf O Hf O O Mg O Yb Yb O O O O O O O Yb O Yb O Yb Mg O Yb", "tags": "1110001101110111100011001101110100101100111100011110000000010000010000011221121111111212211212212211222212111121112221121222222221121121221211221111111111111111111", "positions_angstrom": [[8.428, 6.635, 12.473], [2.699, 9.204, 12.867], [6.211, 2.836, 9.577], [8.991, 2.382, 6.554], [5.299, 9.043, 7.453], [9.316, 6.219, 5.468], [4.025, 9.129, 11.932], [7.032, 3.645, 12.963], [4.609, 7.704, 8.036], [2.27, 3.227, 11.433], [5.897, 4.296, 10.165], [1.8, 10.181, 10.22], [9.418, 9.768, 7.816], [9.544, 1.443, 13.674], [6.984, 5.41, 9.813], [3.491, 6.575, 11.907], [4.464, 4.965, 9.766], [3.86, 3.095, 8.341], [1.38, 1.75, 6.913], [6.755, 5.609, 5.461], [3.057, 1.918, 10.802], [4.598, 7.761, 9.673], [10.026, 8.776, 5.467], [5.055, 3.831, 6.202], [6.686, 4.62, 14.205], [8.458, 4.004, 12.249], [8.08, 2.36, 7.908], [4.489, 7.665, 11.291], [9.296, 5.389, 11.88], [1.437, 8.45, 12.108], [10.437, 7.407, 7.666], [6.855, 2.085, 13.347], [5.292, 5.45, 6.134], [2.692, 6.386, 6.485], [2.662, 0.895, 9.602], [8.342, 5.941, 9.094], [5.884, 7.226, 12.063], [9.459, 5.561, 10.237], [0.071, 2.704, 6.826], [8.96, 0.892, 5.85], [2.036, 4.14, 10.057], [0.615, 1.166, 13.098], [2.939, 4.063, 12.625], [0.676, 9.448, 11.064], [9.948, 10.167, 6.317], [8.339, 5.241, 7.653], [8.464, 3.611, 5.635], [7.334, 1.7, 9.168], [8.27, 1.405, 10.397], [2.173, 0.221, 13.237], [5.877, 4.125, 11.824], [4.161, 2.634, 6.819], [5.199, 0.071, 7.968], [8.218, 5.172, 6.034], [0.951, 0.298, 6.315], [2.693, 2.35, 6.148], [10.4, 7.28, 6.035], [2.547, 5.174, 7.578], [3.906, 0.121, 8.946], [10.21, 8.622, 10.121], [8.208, 7.57, 8.935], [5.4, 6.366, 7.501], [3.919, 6.022, 5.451], [6.625, 0.3, 8.676], [1.715, 1.569, 8.476], [0.932, 2.514, 12.154], [4.995, 1.237, 6.842], [9.597, 8.398, 8.665], [3.162, 4.442, 8.906], [3.12, 7.67, 7.379], [1.366, 6.71, 5.633], [7.289, 7.753, 12.77], [7.447, 10.444, 15.647], [1.772, 9.705, 23.545], [1.773, 6.207, 23.549], [5.472, 2.77, 19.8], [5.398, 4.513, 18.797], [1.77, 2.704, 23.545], [3.651, 4.271, 15.933], [0.489, 7.377, 17.611], [4.587, 1.065, 19.236], [3.38, 4.359, 18.088], [5.143, 1.183, 17.328], [5.555, 6.21, 19.76], [6.915, 7.873, 14.39], [4.177, 4.457, 21.536], [9.713, 9.578, 16.077], [9.427, 4.462, 21.534], [2.923, 7.955, 23.121], [5.446, 9.825, 19.819], [2.712, 1.544, 19.138], [9.43, 7.954, 21.536], [0.061, 9.721, 19.81], [2.919, 0.955, 23.118], [6.698, 0.957, 21.732], [1.728, 2.974, 18.244], [0.337, 9.705, 22.016], [5.588, 6.206, 22.02], [0.021, 5.699, 16.237], [9.947, 7.914, 19.238], [9.424, 0.961, 21.533], [1.452, 4.457, 21.731], [9.463, 9.709, 23.484], [9.461, 2.709, 23.485], [9.466, 4.189, 15.334], [9.465, 6.206, 23.491], [5.535, 4.692, 16.76], [1.653, 4.777, 15.256], [2.97, 1.066, 15.245], [9.216, 4.256, 19.389], [6.702, 4.458, 21.73], [2.839, 8.349, 14.228], [0.35, 2.793, 19.922], [5.967, 8.222, 16.913], [4.173, 0.956, 21.535], [7.024, 6.206, 23.548], [4.214, 9.708, 23.493], [8.372, 2.387, 19.308], [7.54, 4.596, 16.099], [8.169, 0.957, 23.117], [0.098, 1.529, 17.611], [4.214, 6.204, 23.489], [8.173, 7.956, 23.12], [1.457, 7.956, 21.729], [2.92, 4.454, 23.119], [7.021, 2.708, 23.546], [6.704, 7.955, 21.731], [5.584, 2.708, 22.019], [7.023, 9.705, 23.546], [9.832, 1.146, 19.402], [2.555, 10.131, 16.428], [5.585, 9.705, 22.02], [7.577, 2.573, 16.195], [8.215, 8.38, 18.377], [0.334, 2.707, 22.016], [4.001, 5.919, 14.687], [8.171, 4.457, 23.119], [1.448, 0.956, 21.729], [6.025, 1.369, 15.558], [0.336, 6.208, 22.02], [2.493, 2.58, 16.501], [7.948, 8.498, 16.206], [4.179, 7.962, 21.538], [4.211, 2.706, 23.488], [4.606, 5.199, 12.911], [7.558, 4.76, 18.322], [8.14, 0.666, 12.272], [9.342, 1.288, 15.837], [4.451, 2.674, 14.974], [10.186, 6.097, 19.928], [0.54, 7.097, 14.891], [4.728, 10.44, 14.748], [0.21, 5.227, 12.635], [1.098, 1.776, 14.605], [8.541, 6.463, 16.255], [1.086, 8.723, 16.086], [10.425, 0.041, 12.0], [4.881, 8.294, 15.088], [7.673, 9.191, 12.259], [1.979, 6.245, 13.523], [0.358, 3.665, 13.978], [0.122, 4.406, 17.903], [6.184, 8.081, 19.026]]}, "structure_after_r2SCAN": {"cell_angstrom": [10.5, 10.5, 29.0], "elements": "O Si O Si O O O Si Si Si Si O O O O O O O Si O O O O O O O O Si Si O O O Si Si Si Si O O O O O Si O Si Si O O Si O O O Si Si Si O O Si O O O O O O O O O O Si Si O O Si O O O O Hf O Hf O Hf O O O O O O O Hf O O O O Hf O Hf Hf Hf Hf Hf O O O O O O O O Hf Hf O O O O O O O O Hf Hf O O Hf O Hf O O Hf O Hf O Hf O O Hf O Hf O Hf Hf O Hf O O Mg O Yb Yb O O O O O O O Yb O Yb O Yb Mg O Yb", "tags": "1110001101110111100011001101110100101100111100011110000000010000010000011221121111111212211212212211222212111121112221121222222221121121221211221111111111111111111", "positions_angstrom": [[8.468, 6.669, 12.377], [2.731, 9.292, 12.821], [6.195, 2.847, 9.522], [8.991, 2.382, 6.554], [5.299, 9.043, 7.453], [9.316, 6.219, 5.468], [4.081, 9.167, 11.92], [7.036, 3.714, 12.867], [4.609, 7.704, 8.036], [2.279, 3.262, 11.391], [5.891, 4.304, 10.115], [1.805, 10.235, 10.246], [9.418, 9.768, 7.816], [9.538, 1.572, 13.556], [6.984, 5.418, 9.797], [3.473, 6.628, 11.82], [4.462, 4.986, 9.734], [3.86, 3.095, 8.341], [1.38, 1.75, 6.913], [6.755, 5.609, 5.461], [3.105, 1.967, 10.772], [4.618, 7.799, 9.651], [10.026, 8.776, 5.467], [5.055, 3.831, 6.202], [6.703, 4.722, 14.081], [8.455, 4.044, 12.143], [8.08, 2.36, 7.908], [4.503, 7.702, 11.254], [9.327, 5.405, 11.815], [1.482, 8.489, 12.078], [10.437, 7.407, 7.666], [6.848, 2.154, 13.249], [5.292, 5.45, 6.134], [2.692, 6.386, 6.485], [2.679, 0.923, 9.6], [8.342, 5.941, 9.094], [5.888, 7.211, 12.001], [9.498, 5.563, 10.178], [0.071, 2.704, 6.826], [8.96, 0.892, 5.85], [2.017, 4.163, 10.025], [0.605, 1.238, 13.014], [2.93, 4.115, 12.579], [0.678, 9.471, 11.055], [9.948, 10.167, 6.317], [8.339, 5.241, 7.653], [8.464, 3.611, 5.635], [7.325, 1.706, 9.162], [8.246, 1.436, 10.409], [2.179, 0.298, 13.154], [5.852, 4.14, 11.759], [4.161, 2.634, 6.819], [5.199, 0.071, 7.968], [8.218, 5.172, 6.034], [0.951, 0.298, 6.315], [2.693, 2.35, 6.148], [10.4, 7.28, 6.035], [2.547, 5.174, 7.578], [3.906, 0.121, 8.946], [10.247, 8.623, 10.101], [8.208, 7.57, 8.935], [5.4, 6.366, 7.501], [3.919, 6.022, 5.451], [6.625, 0.3, 8.676], [1.715, 1.569, 8.476], [0.931, 2.541, 12.035], [4.995, 1.237, 6.842], [9.597, 8.398, 8.665], [3.162, 4.442, 8.906], [3.12, 7.67, 7.379], [1.366, 6.71, 5.633], [7.32, 7.779, 12.621], [7.476, 10.56, 15.335], [1.778, 9.858, 23.247], [1.779, 6.36, 23.251], [5.484, 2.89, 19.527], [5.398, 4.656, 18.598], [1.776, 2.858, 23.247], [3.705, 4.405, 15.753], [0.541, 7.526, 17.395], [4.571, 1.206, 18.978], [3.404, 4.534, 17.883], [5.097, 1.326, 17.065], [5.566, 6.363, 19.519], [6.978, 7.993, 14.225], [4.183, 4.611, 21.238], [9.723, 9.74, 15.955], [9.433, 4.616, 21.236], [2.929, 8.109, 22.823], [5.47, 9.988, 19.551], [2.716, 1.73, 18.89], [9.436, 8.108, 21.238], [0.103, 9.864, 19.541], [2.925, 1.109, 22.82], [6.704, 1.111, 21.434], [1.753, 3.17, 18.017], [0.343, 9.858, 21.718], [5.594, 6.36, 21.722], [0.02, 5.876, 16.049], [9.968, 8.068, 18.998], [9.43, 1.115, 21.235], [1.458, 4.611, 21.433], [9.469, 9.862, 23.186], [9.467, 2.863, 23.187], [9.482, 4.31, 15.201], [9.471, 6.36, 23.193], [5.56, 4.822, 16.584], [1.664, 4.959, 15.13], [3.018, 1.2, 15.127], [9.244, 4.391, 19.139], [6.708, 4.612, 21.432], [2.846, 8.45, 14.191], [0.371, 2.957, 19.657], [6.015, 8.39, 16.703], [4.179, 1.11, 21.237], [7.03, 6.36, 23.25], [4.22, 9.861, 23.195], [8.441, 2.51, 18.979], [7.565, 4.706, 15.954], [8.175, 1.111, 22.819], [0.172, 1.71, 17.367], [4.22, 6.358, 23.191], [8.179, 8.109, 22.822], [1.463, 8.11, 21.431], [2.926, 4.608, 22.821], [7.027, 2.862, 23.248], [6.71, 8.109, 21.433], [5.59, 2.861, 21.721], [7.029, 9.859, 23.248], [9.903, 1.289, 19.133], [2.58, 10.275, 16.299], [5.591, 9.859, 21.722], [7.564, 2.691, 16.013], [8.238, 8.534, 18.158], [0.34, 2.861, 21.718], [4.024, 6.05, 14.539], [8.177, 4.611, 22.821], [1.454, 1.11, 21.431], [6.048, 1.486, 15.324], [0.342, 6.361, 21.722], [2.531, 2.764, 16.288], [7.986, 8.634, 16.016], [4.185, 8.116, 21.24], [4.217, 2.86, 23.19], [4.606, 5.26, 12.813], [7.574, 4.899, 18.126], [8.121, 0.653, 12.27], [9.34, 1.438, 15.687], [4.49, 2.81, 14.777], [10.198, 6.251, 19.656], [0.503, 7.27, 14.698], [4.734, 10.555, 14.55], [0.24, 5.259, 12.563], [1.1, 1.847, 14.512], [8.546, 6.603, 16.08], [1.111, 8.887, 15.893], [10.4, 0.038, 12.001], [4.938, 8.433, 14.902], [7.662, 9.181, 11.989], [1.968, 6.356, 13.413], [0.435, 3.755, 13.936], [0.157, 4.584, 17.686], [6.208, 8.228, 18.813]]}, "run_times": ["melt and quench of 2 cells with the learned potential PET-MAD, 64 runs (163 atoms): 2,110 to 5,695 s each on 4 vCPUs (AMD EPYC, Intel Xeon).", "r²SCAN relaxation in VASP, 128 runs (163 atoms): 940 to 15,876 s each on 16 vCPUs (AMD EPYC, Intel Xeon).", "HSE06 single point in VASP, 4 runs (163 atoms): 1,570 to 2,206 s each on 16 vCPUs (AMD EPYC)."]}